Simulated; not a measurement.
{"formula": "Sc5Pd4Sn", "space_group": "P4/mmm", "property": "orbital make-up of the electronic states", "method": {"name": "r²SCAN, with Löwdin's projections of the states", "program": "our DFT code", "known_error": "In our tests on 61 crystals, our DFT code and VASP agreed within 0.05 eV on a centre and 1 point on a share nine times in ten, but another choice of orbitals often changes a share by 10 to 60% of itself, and typically moves a centre by 0.1 eV, or by 0.3 for an early metal's d and 0.7 for a metal's p."}, "notes": ["Our DFT code projects the states on free atoms' orbitals, made orthogonal by Löwdin's method, and our own script averages over energy, so counts and shares are approximate.", "A shell's centre is the mean energy of the middle 80% of its filled states, over all its element's atoms, and its marks are the means around their 10% and 90% points. Its count includes its share of the bonds, so a formally empty shell has one too.", "Energies are from the Fermi level, and states are counted down to −12 eV, or −17 for Sc 3d, Sn 5s and Sn 5p. A shell may have gaps between its marks, so its centre is a mean and needn't be a level. Weight in a distant band can pull a mark far out, and the centre too.", "Densities of states are of both spins, and are converged to about 5%, except beside narrow peaks and in dips. Those at the Fermi level are averaged over about 0.1 eV, so beside a steep edge they take in its tail.", "The rest of the states lies in shells that aren't named, such as most elements' outer s, or in no orbital, as between the atoms. Most metals' empty p shells aren't projected on, so their neighbours' counts and shares take in part of that weight.", "The d shell of Sc is wide enough to take in part of the neighbours' states, so its weight in the filled states and at the Fermi level can be too high.", "These states are calculated without spin–orbit coupling, which would split Sn 5p."], "structure": {"cell": {"a": 3.295, "c": 17.355}, "sites": [["Sc", "1a", 0, 0, 0], ["Sc", "2g", 0, 0, 0.1895], ["Sc", "2g", 0, 0, 0.3789], ["Pd", "2h", 0.5, 0.5, 0.0935], ["Pd", "2h", 0.5, 0.5, 0.2826], ["Sn", "1d", 0.5, 0.5, 0.5]], "relaxed_in": "r²SCAN", "starting_structure": "a calculated one from the Alexandria database"}, "values": {"filled_shells": {"Sc 3d": {"electrons_per_atom": 1.8, "centre_eV": -2.35, "lower_mark_eV": -4.6, "upper_mark_eV": -0.3}, "Pd 4d": {"electrons_per_atom": 9.3, "centre_eV": -3.72, "lower_mark_eV": -4.6, "upper_mark_eV": -2.6}, "Sn 5s": {"electrons_per_atom": 1.5, "centre_eV": -7.86, "lower_mark_eV": -9.9, "upper_mark_eV": -3.4}, "Sn 5p": {"electrons_per_atom": 3.1, "centre_eV": -3.12, "lower_mark_eV": -6.4, "upper_mark_eV": -1.0}}, "states_at_the_fermi_level_per_eV_per_atom": 0.64, "mean_states_per_eV_per_atom_in_ranges_from_the_fermi_level": {"−1.5 to 0 eV": 0.48, "−0.3 to 0 eV": 0.58, "0 to 0.3 eV": 0.74, "0 to 1.5 eV": 1.2}, "shares_at_the_fermi_level_percent": {"Sc 3d": 60, "Pd 4d": 12, "Sn 5p": 3, "Sn 5s": 1, "the rest": 24}, "states_at_the_fermi_level_per_eV_per_atom_of_its_element": {"Sc 3d": 0.77, "Pd 4d": 0.19, "Sn 5s": 0.051, "Sn 5p": 0.22}}, "ground_state": {"method": "r²SCAN", "program": "our DFT code", "energy_above_hull_meV_per_atom": 44, "magnetic_order": "none"}, "notes_on_the_results": {"notes": ["Within 1.5 eV of the Fermi level the density of states, per eV and atom and averaged over about 0.1 eV, is highest (1.66) at +1.30 eV. Within 1.5 eV of the Fermi level it is lowest (0.33) at the lower end of that range."]}, "run_times": {"this_property": ["Our DFT code, r²SCAN single point with density of states (10 atoms, 363 k-points, 1,600-point k-mesh for the density of states): 20 s on 16 vCPUs (AMD EPYC)."]}}